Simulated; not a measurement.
{"formula": "Ag2Ge3Br8", "space_group": "C2/m", "property": "Bader charges", "method": {"name": "r²SCAN+rVV10, with Bader's analysis of the density", "program": "our DFT code", "known_error": "In our tests on over 100 crystals, our DFT code's and VASP's mean charges of an element differed by 0.01 e in the median, and by about 0.3 e at most, in perchlorates, where our DFT code's match a calculation with all the electrons."}, "notes": ["A Bader charge is not an oxidation state: in a salt it's usually smaller, and in an alloy it also counts how the atoms share the space.", "Our own script averages the atoms' charges, and gives any maximum of the density on a bond between two like atoms of a non-metal or metalloid to those atoms.", "The remaining notes are on the crystal's structure and ground state.", "r²SCAN+rVV10 puts Cu's and Ag's filled d levels too high, so such a compound's gap is typically 1 to 2 eV too narrow, and can close."], "caution": "The crystal's structure or ground state is in some doubt; see the notes after the results.", "values": {"mean_charges_e": {"Ag": 0.52, "Ge": 0.99, "Br": -0.5}, "mean_basin_volumes_Å3": {"Ag": 19.7, "Ge": 17.6, "Br": 33.4}}, "structure": {"cell": {"a": 13.901, "b": 7.996, "c": 6.914, "beta": 110.13}, "sites": [["Ag", "4i", 0.2448, 0, 0.4925], ["Ge", "2a", 0, 0, 0], ["Ge", "4h", 0, 0.2616, 0.5], ["Br", "4i", 0.1297, 0, 0.7689], ["Br", "4i", 0.3801, 0, 0.2593], ["Br", "8j", 0.1215, 0.2534, 0.2475]], "relaxed_in": "r²SCAN+rVV10", "starting_structure": "a calculated one from the Alexandria database"}, "ground_state": {"method": "r²SCAN+rVV10", "program": "our DFT code", "energy_above_hull_meV_per_atom": 20, "magnetic_order": "none"}, "notes_on_the_results": {"notes": ["The remaining notes are on the crystal's structure and ground state.", "The crystal's relaxation moved far from the starting structure."]}, "run_times": {"this_property": ["Our DFT code, r²SCAN+rVV10 single point with Bader charges (13 atoms, 120 k-points): 16 s on 16 vCPUs (Intel Xeon)."]}}